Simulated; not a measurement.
{"formula": "Pb4VO5(BO3)", "space_group": "P2_1/c", "property": "Bader charges", "method": {"name": "r²SCAN, with Bader's analysis of the density", "program": "our DFT code", "known_error": "In our tests on over 100 crystals, our DFT code's and VASP's mean charges of an element differed by 0.01 e in the median, and by about 0.3 e at most, in perchlorates, where our DFT code's match a calculation with all the electrons."}, "notes": ["Sites are numbered by element in the order of the structure's list, and are given only where an element's atoms differ by 0.05 e or more.", "A Bader charge is not an oxidation state: in a salt it's usually smaller, and in an alloy it also counts how the atoms share the space.", "Our own script averages the atoms' charges, and gives any maximum of the density on a bond between two like atoms of a non-metal or metalloid to those atoms.", "The values leave out spin–orbit coupling.", "The remaining notes are on the crystal's structure and ground state.", "In our tests on thirteen oxides of pentavalent V, the gap in r²SCAN was from 13% narrower than the measured one to 30% wider, and more often wider.", "With spin–orbit coupling a gap in r²SCAN is usually too narrow, so it needn't be nearer the real one than the gap without."], "caution": "The crystal's structure or ground state is in some doubt; see the notes after the results.", "structure": {"cell": {"a": 10.442, "b": 7.143, "c": 12.964, "beta": 113.03}, "sites": [["Pb", "4e", 0.0433, 0.1908, 0.4229], ["Pb", "4e", 0.2555, 0.0103, 0.798], ["Pb", "4e", 0.2639, 0.5142, 0.7685], ["Pb", "4e", 0.3558, 0.7297, 0.0669], ["V", "4e", 0.3965, 0.2453, 0.1003], ["B", "4e", 0.037, 0.7378, 0.3584], ["O", "4e", 0.0251, 0.1285, 0.5982], ["O", "4e", 0.036, 0.0952, 0.2106], ["O", "4e", 0.1783, 0.7496, 0.8831], ["O", "4e", 0.2045, 0.7122, 0.1653], ["O", "4e", 0.2834, 0.0612, 0.0856], ["O", "4e", 0.3145, 0.0995, 0.4943], ["O", "4e", 0.429, 0.1406, 0.7229], ["O", "4e", 0.4492, 0.6707, 0.4046]], "relaxed_in": "r²SCAN", "starting_structure": "a calculated one from the Materials Project"}, "values": {"mean_charges_e": {"Pb": 1.4, "V": 2.22, "B": 2.4, "O": -1.28}, "charges_of_unlike_sites_e": {"Pb1": 1.41, "Pb2": 1.37, "Pb3": 1.39, "Pb4": 1.44, "O1": -1.49, "O2": -1.52, "O3": -1.48, "O4": -1.23, "O5": -1.14, "O6": -1.13, "O7": -1.12, "O8": -1.14}, "mean_basin_volumes_Å3": {"Pb": 22.8, "V": 7.5, "B": 1.7, "O": 15.3}}, "ground_state": {"method": "r²SCAN", "program": "our DFT code", "energy_above_hull_meV_per_atom": 0, "magnetic_order": "none"}, "notes_on_the_results": {"notes": ["The remaining notes are on the crystal's structure and ground state.", "The ground state's band edges weren't searched for again with spin–orbit coupling, so its gap with that may be too wide."]}, "run_times": {"this_property": ["Our DFT code, r²SCAN single point with Bader charges (56 atoms, 50 k-points): 79 s on 16 vCPUs (Intel Xeon)."]}}